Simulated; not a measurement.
{"film": "amorphous In–Ga oxide (In:Ga = 1:2)", "defect": "one H in an oxygen vacancy", "method": "Plane-wave PAW DFT in VASP 6.6.1, with the potentials In_d, Ga_d_GW, Zn, O and H, at 450 eV, in a periodic amorphous cell of about 72 metal atoms, made self-consistent at the one k-point (¼, ¼, ¼). Each run begins with a rough one in PBEsol, which in a charged cell gives a BRMIX warning, as it starts from neutral atoms. Every run is a single point at a structure that r²SCAN relaxed in our DFT code, in a cell that a learned potential had quenched. A defect's structure is a minimum from a search about one site. It needn't be the lowest there, nor its charge the stable one. The cell has one defect for about 100 O, and a uniform background cancels any charge. Its O are matched to the perfect film's by the least movement, which also names any vacant site, and a distance from the defect is from the nearest of that site and its H. r²SCAN and LAK are meta-GGAs, and HSE06 is a screened hybrid. A shift is a core electron's binding energy, as XPS sees it, less its element's mean in the perfect cell. An initial-state shift has no hole, and is that of the depth of r²SCAN's 1s level, for the metals too. A shift with the hole comes from the cost in total energy of taking an electron from one atom's O 1s, In 3d, Ga 2p or Zn 2p shell and out of the cell, while the valence electrons relax, without spin, and the atoms and the other core electrons are held. That cost less the 1s level's depth is set against its mean over eight O, or two atoms of that metal, drawn at random from the perfect cell, and the difference is added to the initial-state shift. A defect's cell is aligned with the perfect one on the levels of the half of the atoms that lie furthest from the defect. The atoms described are any hydroxyl's O, the nearest metal to any H on metal and, where electrons are trapped, the nearby metal or pair of metals whose spheres gain most s electrons in r²SCAN. Beside an H, those must also match the metals that hold the electrons in our DFT code. If that leaves no O or no metal, the most changed one is added, which is that within 4 Å whose 1s level the defect moves most, up or down. In, Ga and Zn count as bonded to O within 2.65, 2.35 and 2.5 Å, and to H within 2.45, 2.2 and 2.25, and H to O within 1.3.", "film's_making": "The film is modelled by 8 cubic, periodic and stoichiometric cells of 180 atoms, with no surface and no hydrogen of their own. A learned potential cooled each from a melt, at 10 K/ps from 1,900 to 700 K, at no pressure. r²SCAN relaxed the cells to zero pressure, though a cube keeps a shear stress of about 1 GPa, and aged them: it put a vacancy (neutral, and +2) or a proton at each O, or a hydride beside each metal atom, relaxed, undid that and relaxed again, and kept any form that was over 0.04 eV lower with no O–O or metal–metal bond. A wider search can still find lower ones. A sputtered or ALD film isn't made so, and its structure may differ.", "known_errors": "An initial-state shift can have the wrong sign beside a defect: in our first 450 or so defects, r²SCAN's hole added 0.4 to 1.0 eV at a hydroxyl, and took 0.3 to 1.0 eV from a metal with trapped electrons, 0.2 ± 0.1 from a hydride's metal and 0.1 ± 0.2 from an O beside a vacancy. Beside a charged defect that was alone, with no free carriers, the shifts would be roughly 0.2 eV higher for each positive charge and lower for each negative one, which can be 100% of them, and that isn't added. The few drawn atoms leave the zero of the shifts with a hole unsure by about 0.04 eV, or 8% of a shift of 0.5 eV. In five defects' cells, a cutoff of 600 eV or four k-points moved r²SCAN's shifts by at most 0.01 eV, or 2% of their mean size. Between gases, such shifts were within about 5% of those of PySCF with all electrons, though each metal had only two or three gases. No larger cell was tried, and no second code has repeated a film.", "lab_check": "Against hydroxyls' measured O 1s shifts in eight crystalline hydroxides and oxyhydroxides, r²SCAN's were 14% (0.16 eV) off on average, mostly too small, which passes our bar of 25%. LAK's and HSE06's were 12% off. In amorphous InGaZnO₄, ZnGa₂O₄ and ZnAl₂O₄, seven separations of O 1s from a metal's line, less the same in that metal's own oxide, were 92% (0.23 eV) off in r²SCAN, which misses that bar, though the sources themselves scatter by 0.1 to 0.3 eV. The shifts of metal–metal bonds in GaSe and InSe had the right sign and were 33% too small, but are too few for a test. No shift at a vacancy or a hydride was checked.", "series": "XPS shifts: single H atoms in oxygen vacancies in amorphous In–Ga oxide (In:Ga = 1:2)", "cell": {"name": "cell 7, site 105", "atoms_with_no_defect": "In24 Ga48 O108", "side_Å": 13.11, "film's_density_g/cm³": 5.82}, "charge": "+1", "hydrogen_is": "H on metal", "metals_about_the_vacant_site_in_the_perfect_film": "Ga3", "atoms_within_4_Å_of_the_defect_or_described_below,_by_their_numbers_in_this_cell,_xyz_in_Å": "the vacant site: -0.26 -0.16 0.01; H 179: 0.00 0.00 0.00; Ga 68: 1.18 0.91 -0.53; Ga 67: -2.27 0.70 0.61; O 86: -2.30 -1.16 0.66; O 135: 1.17 -0.15 -2.36; O 87: 2.67 -0.30 -0.04; O 151: -1.65 2.11 -0.43; Ga 57: -1.42 -2.58 -0.14; O 144: 0.97 2.23 1.15; O 78: -1.40 1.00 2.23; Ga 56: 1.90 -1.98 0.83; Ga 42: -0.29 -0.30 2.94; O 142: 1.33 -1.07 2.45; O 165: 0.22 -3.04 0.74; O 160: -0.70 -2.58 -1.93; Ga 29: -0.27 -1.09 -3.05; Ga 49: -0.41 3.20 0.42; O 147: 1.69 2.37 -1.52; O 84: -1.70 -0.03 -2.96; O 124: 2.34 -2.73 -0.95; O 129: -1.27 -1.84 3.25; In 20: 3.05 -1.21 -2.22", "about_this_form": ["A wider search in r²SCAN has since found a lower form at this site and charge."], "atoms": [{"line": "O 1s of atom 129", "is": "the most changed O within 4 Å", "neighbours_(and_how_many_O_each_metal_has)": "Ga at 1.85 Å (4 O), In at 2.17 Å (6 O), Ga at 2.21 Å (5 O), In at 2.28 Å (6 O)", "from_the_defect_Å": 3.78, "in_the_perfect_film": "Ga at 1.83 Å (4 O), In at 2.13 Å (6 O), In at 2.20 Å (6 O)", "moved_from_there_Å": 0.25, "initial-state_shift_in_r²SCAN_eV": 0.13, "of_which_the_change_from_the_perfect_film_eV": 0.44, "shift_with_the_hole_eV": {"r²SCAN": -0.13, "LAK": -0.14, "HSE06": -0.13}}, {"line": "Ga 2p of atom 68", "is": "the nearest metal to an H on metal", "neighbours": "O at 1.84, 1.99, 2.12 and 2.15 Å; H at 1.58 Å; nearest metal Ga at 2.94 Å", "from_the_defect_Å": 1.58, "in_the_perfect_film": "O at 1.85, 1.86, 1.98, 2.08 and 2.10 Å; nearest metal Ga at 2.96 Å", "moved_from_there_Å": 0.04, "initial-state_shift_in_r²SCAN_eV": 0.07, "of_which_the_change_from_the_perfect_film_eV": -0.04, "shift_with_the_hole_eV": {"r²SCAN": -0.15, "LAK": -0.1, "HSE06": -0.17}}], "other_atoms_within_4_Å": {"columns": "the atom (and its neighbours), its distance from the defect in Å, its initial-state shift in r²SCAN, and the change in that from the perfect film, in eV", "rows": ["Ga 67 (4 O, was 5 O) 2.27 -0.01 0.32", "O 86 (Ga3) 2.37 0.62 0.38", "O 135 (In2Ga2) 2.64 -0.04 -0.08", "O 87 (InGa3) 2.69 0.66 -0.09", "O 151 (InGa2) 2.69 -0.14 0.26", "Ga 57 (5 O, was 4 O) 2.69 0.84 0.41", "O 144 (InGa2) 2.69 -0.04 -0.12", "O 78 (InGa2) 2.75 -0.01 0.16", "Ga 56 (5 O) 2.87 0.28 -0.01", "Ga 42 (4 O) 2.93 0.04 0.12", "O 142 (Ga3) 2.99 0.32 0.13", "O 165 (In2Ga2) 3.01 0.39 -0.07", "O 160 (InGa3) 3.13 0.54 -0.19", "Ga 29 (4 O) 3.20 -0.31 -0.12", "Ga 49 (4 O) 3.25 -0.33 0.03", "O 147 (InGa2) 3.28 -0.84 -0.01", "O 84 (Ga2) 3.30 -0.87 -0.05", "O 124 (In3Ga) 3.72 0.04 0.00", "In 20 (6 O) 3.96 -0.57 -0.04"]}, "initial-state_shifts_in_r²SCAN_of_the_cell's_107_O": {"mean_change_from_the_perfect_film_of_the_13_within_4_Å_eV": 0.06, "greatest_eV": {"here": 1.17, "at_the_same_sites_in_the_perfect_film": 1.1}, "number_over_+0.8_eV": {"here": 2, "at_the_same_sites_in_the_perfect_film": 2}}, "rough_addition_to_the_shifts_beside_the_defect_if_it_were_alone,_with_no_background_or_free_carriers,_as_a_point_charge_in_the_film's_calculated_static_permittivity_eV": 0.2, "mean_seconds_for_one_hole_on_16_vCPUs,_with_the_last_two_starting_from_r²SCAN's_orbitals": {"the start in PBEsol": 214, "r²SCAN": 332, "LAK": 402, "HSE06": 2440}, "run_times": ["r²SCAN ground state, with core levels and field gradients, in VASP, 2 runs (180 atoms): 566 to 634 s each on 16 vCPUs (Intel Xeon).", "single points with a core hole in r²SCAN, then LAK, then HSE06, in VASP, 2 runs (180 atoms): 3,317 to 3,464 s each on 16 vCPUs (AMD EPYC, Intel Xeon).", "LAK ground state, with core levels and field gradients, in VASP (180 atoms): 1,015 s on 16 vCPUs (AMD EPYC).", "HSE06 ground state, with core levels and field gradients, in VASP (180 atoms): 2,794 s on 16 vCPUs (Intel Xeon)."]}